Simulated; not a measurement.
{"formula": "Tb2ZrSe5", "space_group": "Pnma", "property": "effective masses", "method": {"name": "r²SCAN without spin–orbit coupling or phonons, as the bare bands' conductivity masses, averaged over each edge's carriers at 300 K", "program": "Our DFT code and BoltzTraP2 26.3.1", "known_error": "We have no test with 4f electrons in the core, and in our tests against HSE06 with spin–orbit coupling, r²SCAN's mean masses were 8% off for the electrons of 12 semiconductors and 13% off for the holes of nine, which were mostly too light."}, "notes": ["A carrier's mass is the harmonic mean over directions.", "The distance to the next band is the least at one k-point, among the states within 0.1 eV of the edge.", "Real 4f levels, which are left out, can lie within the gap, and then take the place of a band edge.", "The remaining notes are on the crystal's structure and ground state.", "Tb is calculated as trivalent, with its 4f electrons held in the core, so their moment and levels are left out. Its PAW file is pslibrary's, regenerated with an added f projector that was set by agreement with VASP.", "The gap in r²SCAN is typically 20 to 30% too narrow, by our tests."], "structure": {"cell": {"a": 12.194, "b": 8.086, "c": 7.622}, "sites": [["Tb", "8d", 0.1798, 0.004, 0.0203], ["Zr", "4c", 0.4951, 0.25, 0.0792], ["Se", "4c", 0.2082, 0.25, 0.308], ["Se", "4c", 0.32, 0.25, 0.8291], ["Se", "4c", 0.4971, 0.25, 0.4497], ["Se", "8d", 0.0955, 0.0373, 0.66]], "relaxed_in": "r²SCAN", "starting_structure": "a calculated one from the Materials Project"}, "values": {"electron_mass_mₑ": 0.78, "electron_masses_by_direction_mₑ": {"along b": 0.45, "along c": 1.0, "along a": 1.6}, "electron_density_of_states_mass_mₑ": 0.85, "effective_density_of_conduction_states_at_300_K_per_cm3": 2e+19, "conduction_bottom_at": "Γ", "distance_to_the_next_conduction_band_eV": 0.21, "hole_mass_mₑ": 0.58, "hole_masses_by_direction_mₑ": {"along c": 0.4, "along b": 0.7, "along a": 0.81}, "hole_density_of_states_mass_mₑ": 0.56, "effective_density_of_valence_states_at_300_K_per_cm3": 1.1e+19, "valence_top_at": "Γ", "distance_to_the_next_valence_band_eV": 0.13}, "ground_state": {"method": "r²SCAN", "program": "our DFT code", "energy_above_hull_meV_per_atom": 24, "magnetic_order_without_4f_moments": "none"}, "run_times": {"this_property": ["Our DFT code, r²SCAN single point with band energies, 6 runs (32 atoms, 18 k-points): from 23 s (bands at 24 k-points) to 1.7 min (bands at 320 k-points) on 16 vCPUs, summing to 7.1 min.", "BoltzTraP2, band interpolation and Boltzmann transport (32 atoms, 7 bands, 407 irreducible k-points): 8 s on 4 vCPUs (Intel Xeon).", "Together these used 1.9 vCPU-hours."]}}